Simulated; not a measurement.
{"formula": "InAlSb2", "space_group": "P-4m2", "property": "point defect", "of": {"defect": "Al on In's site"}, "method": {"name": "HSE06 supercell at one k-point, with the atoms held where r²SCAN+rVV10 left them after a search in PBEsol, and corrected for its size", "program": "VASP 6.6.1, with our DFT code for the band gap and the permittivities, and pydefect 0.10.1 for the correction", "known_error": "This sort of defect wasn't checked systematically, but donors' levels deeper than 0.1 eV were 0.3 eV from measured ones on average, and anion vacancies' 0.5 eV."}, "notes": ["Charges from +2 to −2 were calculated, in a supercell of 48 atoms whose images lie 11.8 Å apart. There, at one mean-value k-point, away from Γ, VASP relaxed 15 defect structures with PBEsol, and then, with r²SCAN+rVV10, the best at each charge that the defect held. A relaxation stops, often at its first step in the second functional, once it is predicted to gain under 4 meV more in the first or 8 meV in the second, and that gain is counted. One that runs out of steps may have up to 50 meV left. The size correction (after Kumagai and Oba) uses a static permittivity of 13.5 to 13.8 by axis.", "An electron that might trap itself beside it wasn't sought. Only the nearest neighbours are listed, so longer bonds may be left out.", "The remaining notes are on the crystal's structure and ground state.", "Without spin–orbit coupling, a narrow gap in r²SCAN+rVV10 of a compound of Sb, Te, Hg or Tl can be too wide as well as too narrow.", "With spin–orbit coupling a gap in r²SCAN+rVV10 is usually too narrow, so it needn't be nearer the real one than the gap without."], "structure": {"cell": {"a": 4.476, "c": 6.34}, "sites": [["In", "1a", 0, 0, 0], ["Al", "1c", 0.5, 0.5, 0.5], ["Sb", "2g", 0, 0.5, 0.2669]], "relaxed_in": "r²SCAN+rVV10", "starting_structure": "a calculated one from the Materials Project"}, "values": {"host_band_gap_eV": 1.26, "stable_charges": [0], "transition_levels": []}, "ground_state": {"method": "r²SCAN+rVV10", "program": "our DFT code", "energy_above_hull_meV_per_atom": 8, "magnetic_order": "none"}, "notes_on_the_results": {"notes": ["VASP then ran HSE06 on one of the defect's structures and on the perfect cell, with the atoms held. Those are the states that were stable in r²SCAN or might become so, and the hybrid hasn't tested any other charge. The valence-band top is the perfect cell's highest level, moved by r²SCAN's step from its k-point to the true top, and the gap of 1.3 eV is HSE06's by our DFT code. These values leave out spin–orbit coupling, which narrows the ground state's gap by 0.22 eV.", "The defect is neutral at every Fermi level, with no level found in the gap. No positive state was found to be stable in the gap. No negative state was found to be stable in the gap.", "Counting from the valence-band top, the study from r²SCAN+rVV10's energies, in the same gap, has no level in the gap.", "At a charge of 0, it has 4 Sb at 2.68 Å, where In had 4 Sb at 2.81 Å.", "The remaining notes are on the crystal's structure and ground state.", "The crystal lies 8 meV per atom above another structure of this formula, one from Alexandria in space group I-42d."]}, "run_times": {"this_property": ["Our DFT code, r²SCAN single point, 2 runs (4 atoms): 3 s (294 k-points) and 6 s (72 k-points) on 4 vCPUs.", "Our DFT code, r²SCAN single point with band energies, 3 runs (4 atoms): from 4 s (245 k-points, bands at 4 k-points) to 13 s (72 k-points, bands at 66 k-points) on 4 vCPUs (Intel Xeon), summing to 27 s.", "Our DFT code, HSE06 single point with band energies (4 atoms, 108 k-points, bands at 2 k-points): 17 s on 16 vCPUs (AMD EPYC).", "Our DFT code, r²SCAN DFPT Γ-point phonons, permittivity and Born charges with their ground state (4 atoms, 245 k-points, further k-points of its own for the field's response): 78 s on 4 vCPUs (Intel Xeon Platinum 8488C).", "pydefect, finite-size charge corrections, 12 runs: 2 to 3 s each on 4 vCPUs (AMD EPYC), summing to 25 s.", "Its runs, timed or not, include those on the perfect crystal, and the semilocal search for the defect's structures."]}}